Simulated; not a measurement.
{"formula": "Sr3Ga4O9", "space_group": "P-1", "property": "point defect", "of": {"defect": "Tb on Sr's site", "site": ["Sr", "2i", 0.0587, 0.0521, 0.1889]}, "method": {"name": "HSE06 supercell at one k-point, with the atoms relaxed from where r²SCAN left them after a search in PBEsol, and corrected for its size, with r²SCAN's changes of energy in a larger supercell of 256 atoms, with the 4f electrons of Tb held in the core, as many as Tb³⁺ has", "program": "VASP 6.6.1, with our DFT code for the band gap and the permittivities, and pydefect 0.10.1 for the correction", "known_error": "This sort of defect wasn't checked systematically, but donors' levels deeper than 0.1 eV were 0.3 eV from measured ones on average, and anion vacancies' 0.5 eV; any level at which the 4f shell of Tb gains or loses an electron is missing, and so is any charge that needs one; those tests had no larger supercell and no relaxation in the hybrid."}, "notes": ["The remaining notes are on the crystal's structure and ground state.", "The gap in r²SCAN is typically 20 to 30% too narrow, by our tests."], "caution": "Some of these results are doubtful; see the notes after them.", "values": {"host_band_gap_eV": 4.69, "stable_charges": null, "transition_levels": [{"charges": "+1/-1", "above_valence_band_eV": null, "below_conduction_band_eV": null}]}, "structure": {"cell": {"a": 6.752, "b": 8.037, "c": 9.721, "alpha": 85.1, "beta": 72.56, "gamma": 74.36}, "sites": [["Sr", "2i", 0.0587, 0.0521, 0.1889], ["Sr", "2i", 0.1855, 0.5684, 0.177], ["Sr", "2i", 0.3132, 0.2148, 0.4605], ["Ga", "2i", 0.2511, 0.7496, 0.4434], ["Ga", "2i", 0.3355, 0.5515, 0.7336], ["Ga", "2i", 0.3906, 0.1709, 0.8006], ["Ga", "2i", 0.4388, 0.8055, 0.919], ["O", "2i", 0.0195, 0.8168, 0.3761], ["O", "2i", 0.206, 0.3734, 0.7632], ["O", "2i", 0.2171, 0.7409, 0.6383], ["O", "2i", 0.2425, 0.0155, 0.8984], ["O", "2i", 0.292, 0.2423, 0.2027], ["O", "2i", 0.3016, 0.6359, 0.9123], ["O", "2i", 0.377, 0.5223, 0.371], ["O", "2i", 0.4104, 0.801, 0.1143], ["O", "2i", 0.4368, 0.8973, 0.3849]], "relaxed_in": "r²SCAN", "starting_structure": "a calculated one from the Materials Project"}, "ground_state": {"method": "r²SCAN", "program": "our DFT code", "energy_above_hull_meV_per_atom": 0, "magnetic_order": "none"}, "notes_on_the_results": {"notes": ["Charges from +1 to −1 were calculated, in a supercell of 96 atoms whose images lie 11.8 Å apart. There, at one mean-value k-point, away from Γ, VASP relaxed 53 defect structures with PBEsol, and then, with r²SCAN, the best at each charge that the defect held. A relaxation stops, often at its first step in the second functional, once it is predicted to gain under 4 meV more in the first or 8 meV in the second, and that gain is counted. One that runs out of steps may have up to 50 meV left. The size correction (after Kumagai and Oba) uses a static permittivity of 8.3 to 10.1 by axis. Each of three sites of Sr had its own search through the charges. The numbers here are for the site Sr1, on which the defect costs least in r²SCAN, to within 0.05 eV, at a charge of −1.", "VASP then relaxed the perfect cell and two of the defect's structures in HSE06, on the same lattice. The perfect cell's atoms moved by up to 0.03 Å, which gained 0.06 eV, and the defect's structures were given the same moves beforehand. The valence-band top is the perfect cell's highest level, moved by r²SCAN's step from its k-point to the true top. The gap of 4.69 eV is HSE06's by our DFT code on r²SCAN's structure, plus the 0.05 eV by which relaxing widened it at the cell's k-point.", "The study in r²SCAN has these doubts. At a charge of −1, but for the move of the conduction-band bottom to HSE06's, electrons are bound hardly more deeply than in the perfect crystal, if at all, and may lie on the host. So that charge isn't counted. Whether a charge more negative than +1 is stable isn't known, since that turns on an energy that this method can't give. The hybrid started only from its structures, so a level beside a charge of −1 isn't settled here either.", "With r²SCAN, VASP also relaxed the states that are stable or nearly so in a larger supercell, of 256 atoms whose images lie 15.7 Å apart, and corrected them likewise. That changed their energies by −0.04 eV at +1 and −0.05 eV at −1. HSE06 wasn't run in that cell, and its energies at those charges are given the same changes.", "As the Fermi level rises through the gap, the defect's charge seems to go from +1 to −1. (+1/−1) isn't settled, and came out 4.48 eV above the valence-band top and 0.21 eV below the conduction-band bottom. It takes more than one electron at once (negative U), and there the charge 0 lies 0.15 eV higher by a hydrogen-like estimate.", "Counting from the valence-band top, the study from r²SCAN's energies, in HSE06's gap of 4.64 eV on r²SCAN's structure, has (+1/−1) at 4.31 eV. Not all of that study's levels are settled.", "At a charge of +1, it has 6 O at 2.23 to 2.60 Å, where Sr had 6 O at 2.45 to 2.75 Å. At a charge of −1, it has 6 O at 2.17 to 2.54 Å, where Sr had 6 O at 2.45 to 2.75 Å, and one O atom has moved 1.4 Å off its site.", "The defect's own relaxation in HSE06 gained 0.01 eV at +1 and 0.03 eV at −1.", "The 4f electrons of Tb are held in the core, so any band edge, level or trapping that they would bring is left out. At a charge of −1 the extra electrons spread widely from each of the search's usual starting structures that settled in PBEsol, whose conduction band lies too low. So four distorted starting structures were relaxed again at a k-point where that band lies 0.80 eV higher. The lowest structure that kept those electrons localised was relaxed in r²SCAN at the usual k-point, and kept them there too.", "The levels on the other sites are only for information, and are from r²SCAN's energies in the first supercell, counted from HSE06's valence-band top. On Sr2 it costs 0.01 eV less in mid-gap, and has (+1/−1) at 4.36 eV. On Sr3 it costs 0.07 eV more in mid-gap, and has (+1/−1) at 4.38 eV.", "This Tb has its usual valence at a charge of +1, so at −1 the last electrons may be trapped on the host's atoms beside it. Only the nearest neighbours are listed, so longer bonds may be left out. An element's sites are numbered in the order in which the structure lists them.", "HSE06 often makes so wide a gap too narrow, by a few tenths of an eV or, in the widest, by over 2 eV, so levels may lie further from one edge or both than is given, and one just inside the true gap may be missed."]}, "run_times": {"this_property": ["Our DFT code, r²SCAN single point (32 atoms, 24 k-points): 13 s on 4 vCPUs (Intel Xeon 6975P-C).", "Our DFT code, HSE06 single point with band energies (32 atoms, 12 k-points, bands at 7 k-points): 5.2 min on 16 vCPUs (AMD EPYC).", "Our DFT code, r²SCAN single point with band energies (32 atoms, 60 k-points, bands at 4 k-points): 36 s on 4 vCPUs (AMD EPYC 9R45).", "Our DFT code, r²SCAN DFPT Γ-point phonons, permittivity and Born charges with their ground state (32 atoms, 24 k-points, further k-points of its own for the field's response): 2.4 min on 16 vCPUs (AMD EPYC).", "pydefect, finite-size charge corrections, 60 runs: 2 to 4 s each on 4 vCPUs, summing to 2.5 min.", "Its runs, timed or not, include those on the perfect crystal, and the semilocal search for the defect's structures."]}}